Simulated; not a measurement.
{"formula": "Li2ScGaCl6", "space_group": "R3", "property": "relaxed structure and formation energy", "method": {"name": "r²SCAN", "program": "dft", "known_error": "On oxides and halides in our tests, it missed measured formation enthalpies by 0.07 eV per atom and volumes by 1% on average. Its competing phases and elements may have used any of our builds. Put on one zero, their energies agreed within 0.13 meV per atom in nine of ten, but about one magnetic run in fifty ended in another state."}, "notes": ["A learned potential took the relaxation's first steps, and DFT finished it. No distortion of lower symmetry was looked for, except any that an order of spins or orbitals brings, so the crystal may be unstable against one.", "The hull is built from a list of measured and predicted phases of these elements, in the same method. Most of those were relaxed by a learned potential and then loosely by DFT, which in a few left the potential's cell as it was.", "In our tests the cohesive energies of 22 transition metals missed by 0.4 eV per atom on average, and a compound carries its elements' errors in proportion.", "A label such as Li1 counts that element's sites, in the structure's order.", "The formation energy is relative to bcc Li, hcp Sc (ferromagnetic in r²SCAN, unlike the real metal; the moments lower that metal by about 40 meV per Sc atom), α-Ga and Cl₂ molecules.", "Our list of phases has no other structure of this formula, so none was compared.", "The gap of a halide in r²SCAN is typically 25 to 35% too narrow, by our tests."], "values": {"formation_energy_eV_per_atom": -1.927, "energy_above_hull_meV_per_atom": 68, "cohesive_energy_eV_per_atom": 3.71, "band_gap_eV": 3.02, "gap_is_direct": false, "least_direct_gap_eV": 3.12, "density_g_per_cm3": 2.47, "volume_Å3_per_atom": 22.95, "magnetic_order": "none", "dimensions_of_bonding": 3, "is_polar": true, "nearest_neighbours_Å": {"Li–Cl": 2.49, "Sc–Cl": 2.5, "Ga–Cl": 2.84}, "neighbours": {"Li1": "6 Cl (3 at 2.49 and 3 at 2.72 Å) [LiCl₆ octahedron, angles 80 to 95°]", "Li2": "6 Cl (3 at 2.54 and 3 at 2.77 Å) [LiCl₆ octahedron, angles 75 to 99°]", "Sc": "6 Cl (3 at 2.50 and 3 at 2.51 Å) [ScCl₆ octahedron, angles 84 to 96°]", "Ga": "6 Cl (3 at 2.84 and 3 at 3.10 Å) [GaCl₆ octahedron, angles 78 to 106°]", "Cl1": "1 Sc at 2.50 Å, 2 Li at 2.54 and 2.72 Å and 1 Ga at 3.10 Å", "Cl2": "2 Li at 2.49 and 2.77 Å, 1 Sc at 2.51 Å and 1 Ga at 2.84 Å"}, "shortest_distances_of_other_pairs_Å": {"Li–Sc": 3.57, "Li–Ga": 3.66}, "lowest_mixture_of_other_formulas": [{"formula": "ScCl3", "space_group": "R-3", "share_of_atoms": 0.4, "formation_energy_eV_per_atom": -2.446, "structure_is_from": "the Materials Project"}, {"formula": "LiCl", "space_group": "Fm-3m", "share_of_atoms": 0.3, "formation_energy_eV_per_atom": -2.071, "structure_is_from": "the Materials Project"}, {"formula": "LiGaCl3", "space_group": "Pnma", "share_of_atoms": 0.25, "formation_energy_eV_per_atom": -1.581, "structure_is_from": "the Materials Project"}, {"formula": "Ga", "share_of_atoms": 0.05}], "energy_above_that_mixture_meV_per_atom": 68}, "structure": {"cell": {"a": 6.598, "c": 18.259}, "sites": [["Li", "3a", 0, 0, 0], ["Li", "3a", 0, 0, 0.485], ["Sc", "3a", 0, 0, 0.6803], ["Ga", "3a", 0, 0, 0.2003], ["Cl", "9b", 0.0103, 0.3398, 0.4169], ["Cl", "9b", 0.0148, 0.6095, 0.26]], "relaxed_in": "r²SCAN", "before_relaxation": {"source": "a calculated one from the Alexandria database", "space_group": "R3", "cell": {"a": 6.66, "c": 18.477}, "sites": [["Li", "3a", 0, 0, 0], ["Li", "3a", 0, 0, 0.4866], ["Sc", "3a", 0, 0, 0.6827], ["Ga", "3a", 0, 0, 0.1994], ["Cl", "9b", 0.0117, 0.3417, 0.419], ["Cl", "9b", 0.0177, 0.6146, 0.2631]]}}, "notes_on_the_results": {"notes": ["Through its 6 Cl, Li1 shares a face with 1 Ga, edges with 3 Sc, and corners with 6 Li (Li–Cl–Li 128 to 147°) and 3 Ga. Through its 6 Cl, Li2 shares a face with 1 Sc, edges with 3 Ga, and corners with 6 Li (Li–Cl–Li 128 to 147°) and 3 Sc. Through its 6 Cl, Sc shares a face with 1 Li, edges with 3 Li, and corners with 3 Li and 6 Ga. Through its 6 Cl, Ga shares a face with 1 Li, edges with 3 Li, and corners with 3 Li and 6 Sc.", "No moments survive from a start with parallel spins.", "The band gap is indirect, from the zone-boundary point k = (0, 0, 1.5) to a point near k = (0.56, −0.13, 0.27). The least direct gap lies at a point near k = (0, 0, 1.3). Here k is in the reciprocal axes of the conventional cell."]}, "run_times": {"relaxation_and_ground_state": ["The learned potential PET-MAD, first guess at the structure, which DFT may not use (10 atoms): 12 s on 4 vCPUs (Intel Xeon).", "r²SCAN single point (10 atoms, 50 k-points, spin-polarised): 21 s on 4 vCPUs (Intel Xeon).", "r²SCAN relaxation (10 atoms, 50 k-points, 8 steps): 26 s on 4 vCPUs (Intel Xeon).", "r²SCAN relaxation (10 atoms, 196 k-points, 2 steps): 12 s on 16 vCPUs (Intel Xeon).", "r²SCAN single point with band energies, 3 runs (10 atoms, 50 k-points): from 9 s (bands at 7 k-points) to 25 s (bands at 64 k-points) on 4 vCPUs (Intel Xeon), summing to 53 s.", "Together these used 11 vCPU-minutes."]}}